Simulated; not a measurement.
{"formula": "Ag2Ti4O9", "space_group": "C2/m", "property": "dielectric response", "method": {"name": "r²SCAN perturbation theory, at 0 K", "program": "dft", "known_error": "In our tests against measurements, in r²SCAN, electronic permittivities over 5, in transition metals' compounds, were typically 16% too high (12 crystals), and static ones under 20 in those compounds were 13% off (10, mostly measured at room temperature)."}, "notes": ["The indices and the reflectance, at normal incidence, hold well below the gap and above the vibrations, and the polarisability is by Clausius and Mossotti's relation. A single permittivity is a mean over directions, and the single index and the reflectance follow from the mean electronic permittivity. The principal indices are listed lowest first, and the birefringence is their spread.", "Tensors have x along a and y in the plane of a and b, and a Born tensor is that of the atom at its site's listed position, with a row for each direction of the field. An element's sites are numbered in the structure's order.", "The listed frequencies are harmonic, at Γ and transverse, with each degenerate set given once. Stability away from Γ wasn't calculated.", "The remaining notes are on the crystal's structure and ground state.", "r²SCAN puts Cu's and Ag's filled d levels too high, so such a compound's gap is typically 0.8 to 1.5 eV too narrow, and can close."], "values": {"static_permittivity": 19.3, "electronic_permittivity": 5.36, "ionic_permittivity": 14.0, "refractive_index": 2.32, "principal_refractive_indices": [2.298, 2.318, 2.332], "birefringence": 0.034, "reflectance_below_the_gap": 0.157, "electronic_polarisability_Å3_per_formula_unit": 26.3, "static_permittivity_tensor": [[15.1, 0, -3.0], [0, 19.5, 0], [-3.0, 0, 23.3]], "electronic_permittivity_tensor": [[5.35, 0, -0.04], [0, 5.44, 0], [-0.04, 0, 5.3]], "born_charges_e": [{"site": "Ag1", "mean": 1.31, "tensor": [[1.44, 0, 0.45], [0, 1.53, 0], [0.31, 0, 0.98]]}, {"site": "Ag2", "mean": 1.27, "tensor": [[1.51, 0, 0.2], [0, 1.53, 0], [0.36, 0, 0.77]]}, {"site": "Ti1", "mean": 5.25, "tensor": [[4.84, 0, -0.02], [0, 5.26, 0], [-0.72, 0, 5.65]]}, {"site": "Ti2", "mean": 5.09, "tensor": [[4.58, 0, -0.83], [0, 5.58, 0], [-1.2, 0, 5.11]]}, {"site": "Ti3", "mean": 5.0, "tensor": [[4.42, 0, -0.79], [0, 5.51, 0], [-0.74, 0, 5.07]]}, {"site": "Ti4", "mean": 5.16, "tensor": [[4.5, 0, -0.22], [0, 5.21, 0], [1.04, 0, 5.75]]}, {"site": "O1", "mean": -2.76, "tensor": [[-2.43, 0, 0.18], [0, -4.48, 0], [0.15, 0, -1.37]]}, {"site": "O2", "mean": -2.82, "tensor": [[-2.1, 0, -0.07], [0, -4.66, 0], [0.11, 0, -1.71]]}, {"site": "O3", "mean": -2.84, "tensor": [[-1.96, 0, -0.12], [0, -4.72, 0], [0.02, 0, -1.83]]}, {"site": "O4", "mean": -2.77, "tensor": [[-1.73, 0, -0.07], [0, -4.37, 0], [-0.02, 0, -2.21]]}, {"site": "O5", "mean": -2.67, "tensor": [[-1.12, 0, -0.91], [0, -0.99, 0], [-1.3, 0, -5.89]]}, {"site": "O6", "mean": -2.42, "tensor": [[-2.48, 0, 0.71], [0, -1.27, 0], [0.97, 0, -3.51]]}, {"site": "O7", "mean": -2.52, "tensor": [[-2.86, 0, 0.79], [0, -1.42, 0], [1.09, 0, -3.3]]}, {"site": "O8", "mean": -2.27, "tensor": [[-3.09, 0, 0.61], [0, -1.38, 0], [0.73, 0, -2.34]]}, {"site": "O9", "mean": -2.0, "tensor": [[-3.52, 0, 0.09], [0, -1.33, 0], [-0.8, 0, -1.16]]}], "infrared_active_frequencies_cm-1": [52, 53, 63, 73, 98, 112, 117, 125, 170, 188, 191, 200, 213, 228, 235, 243, 256, 257, 276, 285, 301, 310, 314, 324, 351, 373, 390, 441, 459, 473, 492, 505, 512, 549, 560, 585, 608, 651, 695, 767, 811, 953], "permittivity_that_each_adds": [0.16, 0.41, 0.01, 0.02, 0.03, 1.41, 0.01, 0.0, 0.41, 0.14, 0.01, 1.09, 0.02, 0.07, 0.01, 0.35, 0.43, 0.76, 0.23, 1.3, 0.04, 0.08, 1.28, 0.4, 0.34, 0.35, 0.02, 0.21, 2.29, 0.04, 0.25, 0.28, 0.33, 0.31, 0.01, 0.0, 0.39, 0.0, 0.17, 0.06, 0.14, 0.1], "other_optical_frequencies_cm-1": [37, 39, 60, 68, 75, 81, 118, 119, 128, 160, 165, 182, 186, 189, 206, 213, 230, 253, 254, 266, 274, 291, 294, 304, 311, 340, 344, 353, 359, 382, 424, 448, 483, 484, 492, 539, 540, 557, 626, 632, 668, 720, 783, 835, 884], "highest_polar_longitudinal_frequency_cm-1": 1001}, "structure": {"cell": {"a": 17.558, "b": 3.721, "c": 12.132, "beta": 110.05}, "sites": [["Ag", "4i", 0.0187, 0, 0.38], ["Ag", "4i", 0.0599, 0, 0.1582], ["Ti", "4i", 0.2564, 0, 0.8363], ["Ti", "4i", 0.3017, 0, 0.6085], ["Ti", "4i", 0.3454, 0, 0.3818], ["Ti", "4i", 0.3854, 0, 0.1441], ["O", "4i", 0.144, 0, 0.8439], ["O", "4i", 0.1873, 0, 0.6333], ["O", "4i", 0.229, 0, 0.421], ["O", "4i", 0.2708, 0, 0.2058], ["O", "4i", 0.3189, 0, 0.9815], ["O", "4i", 0.3437, 0, 0.7662], ["O", "4i", 0.3881, 0, 0.5505], ["O", "4i", 0.4306, 0, 0.3348], ["O", "4i", 0.4813, 0, 0.136]], "relaxed_in": "r²SCAN", "starting_structure": "a calculated one from the Materials Cloud three-dimensional crystals database, as copied in the data set Massive Atomic Diversity"}, "ground_state": {"method": "r²SCAN", "program": "dft", "energy_above_hull_meV_per_atom": 20, "magnetic_order": "none"}, "notes_on_the_results": {"notes": ["Of the 14.0 that the ions add to the mean permittivity, 2.29 comes from the vibration at 459 cm⁻¹ (kinetic energy 84% O and 16% Ti), 1.41 from that at 112 cm⁻¹ (59% Ag, 26% O and 16% Ti) and 1.30 from that at 285 cm⁻¹ (73% O and 26% Ti). The lowest vibration that adds 0.1 or more is at 52 cm⁻¹ (71% Ag and 19% O), and adds 0.16. The polar vibrations' mean frequency, weighted by what each adds and taken over inverse squares, is 174 cm⁻¹.", "The lowest optical vibration's kinetic energy is 74% Ag and 17% O, and the highest one's 83% O and 17% Ti.", "The structure's symmetry forbids piezoelectricity."]}, "run_times": {"this_property": ["r²SCAN DFPT Γ-point phonons, permittivity and Born charges with their ground state (30 atoms, 60 k-points, further k-points of its own for the field's response): 2.0 min on 16 vCPUs (AMD EPYC)."]}}